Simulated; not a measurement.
{"formula": "Hf2ZnN", "space_group": "R-3m", "property": "optical response and colour of a metal", "method": {"name": "r²SCAN", "program": "dft", "known_error": "In our tests on 21 metals, its reflectance near 633 nm missed the measured one by 4 percentage points in the median, but by 19 to 28 in copper, TiN and AuAl₂, and in an earlier test by 38 in VN."}, "notes": ["The spectrum is that of independent particles, without local fields or spin–orbit coupling. The free electrons' damping isn't calculated, but taken as 0.1 eV. The transitions between bands are smeared by 0.1 eV, and their lifetimes, which would smooth peaks and dips, are left out.", "A reflectance is a flat surface's at normal incidence, and the colour is that of its mirror reflection in daylight. They and ε are means over polarisations. The film is free-standing and has that mean ε, and the sunlight is AM1.5G. The sphere is far smaller than the wavelength, and a value for a range is a mean over photon energy.", "The lowest plasmon is taken as the first energy at which ε₁ rises through zero with an ε₂ under 2, or under 5 if that zero is sharp. The strongest peak of energy loss can lie far higher. Over 8 eV ε₁ often grazes zero, so the plasmon can be many eV wide, and another zero could have counted. Its energy hasn't been tested against measurement."], "caution": "The crystal's structure or ground state is in some doubt; see the notes after the results.", "structure": {"cell": {"a": 3.214, "c": 20.624}, "sites": [["Hf", "6c", 0, 0, 0.2274], ["Zn", "3a", 0, 0, 0], ["N", "3b", 0, 0, 0.5]], "relaxed_in": "r²SCAN", "starting_structure": "a calculated one from the Alexandria database"}, "values": {"unscreened_plasma_energy_of_free_electrons_eV": 4.25, "least_unscreened_plasma_energy_over_polarisations_eV": 3.62, "polarisation_of_plasmon_and_onset": "across c", "lowest_plasmon_eV": 15.88, "interband_onset_eV": null, "reflectance_percent": {"450 nm": 54, "550 nm": 55, "633 nm": 54, "650 nm": 54}, "permittivity_at_633_nm": {"ε1": 1.7, "ε2": 22}, "interband_ε2": {"0.5 eV": 13, "0.75 eV": 14, "1 eV": 23, "1.25 eV": 25, "1.5 eV": 28, "2 eV": 22, "3 eV": 9.9, "5 eV": 5.8}, "colour_CIELAB": {"L*": 79, "a*": -2, "b*": 2, "C*": 3}, "sunlight_absorbed_by_an_opaque_piece_percent": 45, "daylight_through_a_10_nm_film_percent": 22, "width_of_hyperbolic_range_eV": 0.0, "absorption_of_a_small_sphere_in_water_um2_per_um3": {"400 to 700 nm": 17, "700 to 1350 nm": 4.6}, "mean_interband_ε2_from_800_to_2500_nm": 21}, "ground_state": {"method": "r²SCAN", "program": "dft", "energy_above_hull_meV_per_atom": 87, "magnetic_order": "none"}, "notes_on_the_results": {"notes": ["The free electrons' plasma energy is 4.25 eV (4.5 across c and 3.6 along c). The plasmon is given for light polarised across c, where the crystal conducts best. That polarisation's ε₁ first rises through zero at 0.79 eV, but with an ε₂ of 19 that is too damped to count as a plasmon. The lowest zero that is sharp, or has little loss, is the plasmon at 15.88 eV.", "Up to 8 eV, the mean ε₂ of the transitions between bands has local peaks of 28 at 1.5 eV and 6.7 at 6.5 eV. For light polarised across c, the ε₂ of the transitions between bands is already over 1 at 0.3 eV, the lowest energy that is looked at, so no onset is given. A clear window, in which it stays under 1 just above the plasmon, is looked for only where the plasmon lies under 5 eV.", "At 633 nm, depending on the polarisation, it reflects 56% across c and 50% along c, a contrast of 6 points.", "The absorption of a small sphere of it in water has no strong, clear peak between 0.5 and 5 eV, but rises to 76 μm² per μm³ by 5 eV. The sphere's plasmon needs ε₁ near −3.5 and a small ε₂.", "From 3.63 eV to 5.27 eV, ε₁ is negative for one polarisation and positive for another, and that is the widest of several such stretches. But to count as hyperbolic it has to be larger in size than ε₂ in both, and no such range is 0.05 eV wide. Within that stretch it comes nearest at 5.16 eV, where ε is 1.3 + 5.8i across c and −0.77 + 3.7i along c.", "The remaining notes are on the crystal's structure and ground state.", "Another structure of this formula, one built by analogy with a form of Ti₂ZnN, in space group Cmcm, lies 46 meV per atom below the crystal."]}, "run_times": {"this_property": ["r²SCAN single point with independent-particle optics (4 atoms, 1,323 k-points, 65 bands, k·p interpolation between the k-points): 35 s on 4 vCPUs (AMD EPYC)."]}}